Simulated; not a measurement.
{"formula": "In3SnO6", "space_group": "R-3", "property": "pair of antisites", "of": {"defect": "In and Sn on each other's sites", "charge": 0}, "method": {"name": "r²SCAN supercell, relaxed in a fixed cell", "program": "dft", "known_error": "It wasn't checked against measurement; in our tests larger cells changed it by up to 0.52 eV, and may change it by more where the two atoms aren't neighbours or leave their sites."}, "notes": ["Two nearby atoms of unlike elements, from among In and Sn, were exchanged in a supercell of 80 atoms that repeats every 11.0 Å, and all atoms were relaxed in the fixed cell.", "An element's sites are numbered in the order in which the structure lists them.", "The values leave out spin–orbit coupling."], "structure": {"cell": {"a": 9.21, "c": 11.027}, "sites": [["In", "18f", 0.0396, 0.2645, 0.2116], ["Sn", "3a", 0, 0, 0], ["Sn", "3b", 0, 0, 0.5], ["O", "18f", 0.0256, 0.1854, 0.8778], ["O", "18f", 0.0274, 0.2102, 0.404]], "relaxed_in": "r²SCAN", "starting_structure": "a calculated one from the Alexandria database"}, "values": {"energy_to_exchange_two_nearby_atoms_eV": -0.59}, "ground_state": {"method": "r²SCAN", "program": "dft", "energy_above_hull_meV_per_atom": 107, "magnetic_order": "none"}, "notes_on_the_results": {"notes": ["The cheapest pair is In–Sn1 (3.26 Å), whose exchange takes −0.59 eV. Since that is below zero, the crystal is lower with some atoms exchanged than in this order.", "The mean distance to the atoms that were nearest to each site goes from 2.25 to 2.46 Å with Sn on In's site (6 O, which end at 2.23 to 2.83 Å) and from 2.09 to 2.17 Å with In on Sn1's site (6 O). Those atoms are each site's nearest before the swap, and needn't be so afterwards.", "The final run's finer k-points raised the swap's energy by 0.08 eV, which is included. A learned potential (PET-OMat) gave DFT its first guesses, and found no other low minimum by pushing the atoms around this pair, leaving aside any in which it goes back. Also relaxed: In–Sn2 (3.36 Å), 0.05 eV higher."]}, "run_times": {"this_property": ["The learned potential PET-OMat, relaxations of a supercell with an antisite pair (80 atoms, 2 defect positions): 28 s on 16 vCPUs (Intel Xeon).", "r²SCAN relaxation in a fixed cell, 2 runs (80 atoms, 3×3×3 k-mesh, 8 steps): 95 s to 5.5 min each on 16 vCPUs.", "r²SCAN relaxation in a fixed cell (80 atoms, 3×3×3 k-mesh, 5 steps): 6 s on one H100 GPU.", "r²SCAN single point, 2 runs (20 atoms): 14 s (108 k-points) and 34 s (640 k-points) on 4 vCPUs.", "r²SCAN single point, 2 runs (80 atoms, 160 k-points): 4.5 to 6.3 min each on 16 vCPUs (AMD EPYC).", "Together these used 4.9 vCPU-hours and 6 s of an H100.", "Its runs, timed or not, include those on the perfect crystal."]}}